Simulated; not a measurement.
{"formula": "CoFeAlO4", "space_group": "P4_122", "property": "shifts of the vibrations at Γ with pressure", "method": {"name": "harmonic modes at Γ, from force constants by displacements in r²SCAN+U, in cells with 2% less and more volume, with the shape and atoms relaxed, in the same magnetic order", "program": "The DFT code, with our own scripts for the modes and their slopes", "known_error": "We haven't tested a magnet's slopes against measurement, but in 14 insulators without moments, half of 62 measured slopes, all under 10 cm⁻¹ per GPa, were met within 0.4."}, "notes": ["A Grüneisen parameter is −d ln ν/d ln V, and a slope is that times the frequency over the bulk modulus, both at zero pressure and 0 K.", "In our tests, two codes' Grüneisen parameters differed by up to 0.15 for lines above 170 cm⁻¹, and mostly by up to 0.4 for those from 90 to 150, and none under 90 was compared. For a line near 90 cm⁻¹ that pressure softens fast, they were −5.9 and −4.4.", "Polar modes are taken at their transverse frequencies.", "The remaining notes are on the crystal's structure and ground state.", "In our tests on oxides, the gap in r²SCAN with a U missed measured ones by 0.5 eV on average, and was about as often too wide as too narrow.", "r²SCAN+U can choose the wrong magnetic order, or give one to a crystal that really has none."], "structure": {"cell": {"a": 5.865, "c": 8.25}, "sites": [["Co", "4c", 0.2509, 0.2509, 0.375], ["Fe", "4a", 0, 0.2573, 0], ["Al", "4b", 0.5, 0.2576, 0], ["O", "8d", 0.032, 0.2622, 0.7546], ["O", "8d", 0.2622, 0.4801, 0.9812]], "relaxed_in": "r²SCAN+U (U = 2.3 eV on Co and 2.5 eV on Fe)", "starting_structure": "a calculated one from the Open Quantum Materials Database"}, "values": {"highest_mode_slope_cm-1_per_GPa": 4.5, "highest_mode_gruneisen_parameter": 1.22, "least_gruneisen_parameter_of_modes_from_50_cm-1": -0.7, "modes": [{"frequency_cm-1": 136, "symmetry": "B1", "allowed_in": "Raman", "gruneisen_parameter": 0.1, "slope_cm-1_per_GPa": 0.0, "kinetic_energy_and_motion": "Fe 52%, Co 38%"}, {"frequency_cm-1": 138, "symmetry": "B2", "allowed_in": "Raman", "gruneisen_parameter": -0.7, "slope_cm-1_per_GPa": -0.5, "kinetic_energy_and_motion": "Fe 54%, O 19%, Co 16%"}, {"frequency_cm-1": 144, "symmetry": "A2", "allowed_in": "infrared", "gruneisen_parameter": -0.7, "slope_cm-1_per_GPa": -0.5, "kinetic_energy_and_motion": "Fe 39%, Co 23%, O 22%"}, {"frequency_cm-1": 145, "symmetry": "A1", "allowed_in": "Raman", "gruneisen_parameter": 0.1, "slope_cm-1_per_GPa": 0.0, "kinetic_energy_and_motion": "Co 56%, Fe 25%"}, {"frequency_cm-1": 157, "symmetry": "E", "allowed_in": "Raman and infrared", "gruneisen_parameter": 0.2, "slope_cm-1_per_GPa": 0.2, "kinetic_energy_and_motion": "Fe 81%"}, {"frequency_cm-1": 182, "symmetry": "B1", "allowed_in": "Raman", "gruneisen_parameter": 0.02, "slope_cm-1_per_GPa": 0.0, "kinetic_energy_and_motion": "Co 30%, Fe 28%, Al 27%"}, {"frequency_cm-1": 190, "symmetry": "A2", "allowed_in": "infrared", "gruneisen_parameter": 1.07, "slope_cm-1_per_GPa": 1.0, "kinetic_energy_and_motion": "Co 58%, Fe 32%"}, {"frequency_cm-1": 193, "symmetry": "B2", "allowed_in": "Raman", "gruneisen_parameter": 1.16, "slope_cm-1_per_GPa": 1.1, "kinetic_energy_and_motion": "Co 75%"}, {"frequency_cm-1": 195, "symmetry": "E", "allowed_in": "Raman and infrared", "gruneisen_parameter": 0.97, "slope_cm-1_per_GPa": 1.0, "kinetic_energy_and_motion": "Co 80%"}, {"frequency_cm-1": 195, "symmetry": "B1", "allowed_in": "Raman", "gruneisen_parameter": 0.85, "slope_cm-1_per_GPa": 0.8, "kinetic_energy_and_motion": "Co 92%"}, {"frequency_cm-1": 199, "symmetry": "E", "allowed_in": "Raman and infrared", "gruneisen_parameter": 0.89, "slope_cm-1_per_GPa": 0.9, "kinetic_energy_and_motion": "Co 85%"}, {"frequency_cm-1": 202, "symmetry": "A2", "allowed_in": "infrared", "gruneisen_parameter": 0.68, "slope_cm-1_per_GPa": 0.7, "kinetic_energy_and_motion": "Co 62%, Fe 17%"}, {"frequency_cm-1": 210, "symmetry": "E", "allowed_in": "Raman and infrared", "gruneisen_parameter": 0.67, "slope_cm-1_per_GPa": 0.7, "kinetic_energy_and_motion": "Co 67%, Fe 17%"}, {"frequency_cm-1": 239, "symmetry": "E", "allowed_in": "Raman and infrared", "gruneisen_parameter": 0.89, "slope_cm-1_per_GPa": 1.1, "kinetic_energy_and_motion": "Fe 57%, Al 24%"}, {"frequency_cm-1": 259, "symmetry": "B2", "allowed_in": "Raman", "gruneisen_parameter": 0.89, "slope_cm-1_per_GPa": 1.2, "kinetic_energy_and_motion": "Fe 68%, O 18%"}, {"frequency_cm-1": 262, "symmetry": "A1", "allowed_in": "Raman", "gruneisen_parameter": 1.13, "slope_cm-1_per_GPa": 1.5, "kinetic_energy_and_motion": "Fe 68%, Co 23%"}, {"frequency_cm-1": 293, "symmetry": "E", "allowed_in": "Raman and infrared", "gruneisen_parameter": 1.16, "slope_cm-1_per_GPa": 1.7, "kinetic_energy_and_motion": "Al 43%, O 38%, Fe 16%"}, {"frequency_cm-1": 302, "symmetry": "A2", "allowed_in": "infrared", "gruneisen_parameter": 0.93, "slope_cm-1_per_GPa": 1.4, "kinetic_energy_and_motion": "Fe 39%, O 32%, Al 23%"}, {"frequency_cm-1": 332, "symmetry": "B1", "allowed_in": "Raman", "gruneisen_parameter": 1.28, "slope_cm-1_per_GPa": 2.1, "kinetic_energy_and_motion": "O 33%, Al 33%, Co 28%"}, {"frequency_cm-1": 332, "symmetry": "B2", "allowed_in": "Raman", "gruneisen_parameter": 1.25, "slope_cm-1_per_GPa": 2.1, "kinetic_energy_and_motion": "O 46%, Al 31%, Fe 22%"}, {"frequency_cm-1": 334, "symmetry": "A2", "allowed_in": "infrared", "gruneisen_parameter": 1.5, "slope_cm-1_per_GPa": 2.5, "kinetic_energy_and_motion": "O 96%"}, {"frequency_cm-1": 341, "symmetry": "E", "allowed_in": "Raman and infrared", "gruneisen_parameter": 1.52, "slope_cm-1_per_GPa": 2.6, "kinetic_energy_and_motion": "O 92%"}, {"frequency_cm-1": 347, "symmetry": "A1", "allowed_in": "Raman", "gruneisen_parameter": 1.49, "slope_cm-1_per_GPa": 2.6, "kinetic_energy_and_motion": "Al 42%, O 41%, Co 17%"}, {"frequency_cm-1": 357, "symmetry": "E", "allowed_in": "Raman and infrared", "gruneisen_parameter": 1.57, "slope_cm-1_per_GPa": 2.9, "kinetic_energy_and_motion": "O 92%"}, {"frequency_cm-1": 375, "symmetry": "E", "allowed_in": "Raman and infrared", "gruneisen_parameter": 1.63, "slope_cm-1_per_GPa": 3.1, "kinetic_energy_and_motion": "O 46%, Fe 38%"}, {"frequency_cm-1": 376, "symmetry": "B2", "allowed_in": "Raman", "gruneisen_parameter": 1.33, "slope_cm-1_per_GPa": 2.5, "kinetic_energy_and_motion": "O 94%"}, {"frequency_cm-1": 376, "symmetry": "A2", "allowed_in": "infrared", "gruneisen_parameter": 1.69, "slope_cm-1_per_GPa": 3.2, "kinetic_energy_and_motion": "O 64%, Fe 21%"}, {"frequency_cm-1": 378, "symmetry": "A1", "allowed_in": "Raman", "gruneisen_parameter": 1.22, "slope_cm-1_per_GPa": 2.4, "kinetic_energy_and_motion": "O 99%"}, {"frequency_cm-1": 394, "symmetry": "A2", "allowed_in": "infrared", "gruneisen_parameter": 1.8, "slope_cm-1_per_GPa": 3.6, "kinetic_energy_and_motion": "O 86%; stretches Al–O"}, {"frequency_cm-1": 400, "symmetry": "B1", "allowed_in": "Raman", "gruneisen_parameter": 1.48, "slope_cm-1_per_GPa": 3.0, "kinetic_energy_and_motion": "O 89%"}, {"frequency_cm-1": 404, "symmetry": "E", "allowed_in": "Raman and infrared", "gruneisen_parameter": 1.55, "slope_cm-1_per_GPa": 3.2, "kinetic_energy_and_motion": "O 83%"}, {"frequency_cm-1": 407, "symmetry": "B2", "allowed_in": "Raman", "gruneisen_parameter": 1.74, "slope_cm-1_per_GPa": 3.6, "kinetic_energy_and_motion": "O 55%, Al 31%; stretches Al–O"}, {"frequency_cm-1": 419, "symmetry": "A1", "allowed_in": "Raman", "gruneisen_parameter": 1.55, "slope_cm-1_per_GPa": 3.3, "kinetic_energy_and_motion": "O 78%, Al 21%; stretches Al–O"}, {"frequency_cm-1": 428, "symmetry": "B2", "allowed_in": "Raman", "gruneisen_parameter": 1.69, "slope_cm-1_per_GPa": 3.7, "kinetic_energy_and_motion": "O 68%, Al 21%"}, {"frequency_cm-1": 436, "symmetry": "B1", "allowed_in": "Raman", "gruneisen_parameter": 1.81, "slope_cm-1_per_GPa": 4.0, "kinetic_energy_and_motion": "O 83%, Al 17%; stretches Al–O"}, {"frequency_cm-1": 451, "symmetry": "E", "allowed_in": "Raman and infrared", "gruneisen_parameter": 1.33, "slope_cm-1_per_GPa": 3.0, "kinetic_energy_and_motion": "O 50%, Al 40%"}, {"frequency_cm-1": 457, "symmetry": "E", "allowed_in": "Raman and infrared", "gruneisen_parameter": 1.38, "slope_cm-1_per_GPa": 3.2, "kinetic_energy_and_motion": "Al 57%, O 39%; stretches Al–O"}, {"frequency_cm-1": 464, "symmetry": "A2", "allowed_in": "infrared", "gruneisen_parameter": 1.09, "slope_cm-1_per_GPa": 2.6, "kinetic_energy_and_motion": "Al 47%, O 37%"}, {"frequency_cm-1": 474, "symmetry": "A2", "allowed_in": "infrared", "gruneisen_parameter": 2.0, "slope_cm-1_per_GPa": 4.8, "kinetic_energy_and_motion": "O 52%, Al 45%; stretches Al–O"}, {"frequency_cm-1": 480, "symmetry": "E", "allowed_in": "Raman and infrared", "gruneisen_parameter": 1.73, "slope_cm-1_per_GPa": 4.2, "kinetic_energy_and_motion": "O 84%; stretches Co–O and Al–O"}, {"frequency_cm-1": 481, "symmetry": "B1", "allowed_in": "Raman", "gruneisen_parameter": 1.82, "slope_cm-1_per_GPa": 4.5, "kinetic_energy_and_motion": "O 93%; stretches Co–O"}, {"frequency_cm-1": 499, "symmetry": "E", "allowed_in": "Raman and infrared", "gruneisen_parameter": 1.44, "slope_cm-1_per_GPa": 3.7, "kinetic_energy_and_motion": "O 89%; stretches Al–O"}, {"frequency_cm-1": 510, "symmetry": "E", "allowed_in": "Raman and infrared", "gruneisen_parameter": 1.1, "slope_cm-1_per_GPa": 2.9, "kinetic_energy_and_motion": "O 91%"}, {"frequency_cm-1": 537, "symmetry": "B2", "allowed_in": "Raman", "gruneisen_parameter": 1.29, "slope_cm-1_per_GPa": 3.5, "kinetic_energy_and_motion": "O 97%"}, {"frequency_cm-1": 540, "symmetry": "A1", "allowed_in": "Raman", "gruneisen_parameter": 1.24, "slope_cm-1_per_GPa": 3.4, "kinetic_energy_and_motion": "O 95%; stretches Al–O"}, {"frequency_cm-1": 554, "symmetry": "B1", "allowed_in": "Raman", "gruneisen_parameter": 1.75, "slope_cm-1_per_GPa": 4.9, "kinetic_energy_and_motion": "O 80%, Al 15%; stretches Co–O and Al–O"}, {"frequency_cm-1": 558, "symmetry": "E", "allowed_in": "Raman and infrared", "gruneisen_parameter": 1.6, "slope_cm-1_per_GPa": 4.5, "kinetic_energy_and_motion": "O 79%; stretches Co–O and Al–O"}, {"frequency_cm-1": 558, "symmetry": "A1", "allowed_in": "Raman", "gruneisen_parameter": 1.65, "slope_cm-1_per_GPa": 4.7, "kinetic_energy_and_motion": "O 79%, Al 17%; stretches Co–O and Al–O"}, {"frequency_cm-1": 562, "symmetry": "A2", "allowed_in": "infrared", "gruneisen_parameter": 1.84, "slope_cm-1_per_GPa": 5.3, "kinetic_energy_and_motion": "O 86%; stretches Al–O and Co–O"}, {"frequency_cm-1": 569, "symmetry": "B2", "allowed_in": "Raman", "gruneisen_parameter": 1.28, "slope_cm-1_per_GPa": 3.7, "kinetic_energy_and_motion": "O 46%, Al 39%"}, {"frequency_cm-1": 573, "symmetry": "B2", "allowed_in": "Raman", "gruneisen_parameter": 1.43, "slope_cm-1_per_GPa": 4.2, "kinetic_energy_and_motion": "O 52%, Al 44%; stretches Al–O"}, {"frequency_cm-1": 577, "symmetry": "A2", "allowed_in": "infrared", "gruneisen_parameter": 1.74, "slope_cm-1_per_GPa": 5.1, "kinetic_energy_and_motion": "O 72%, Al 22%; stretches Al–O and Co–O"}, {"frequency_cm-1": 583, "symmetry": "B1", "allowed_in": "Raman", "gruneisen_parameter": 1.0, "slope_cm-1_per_GPa": 3.0, "kinetic_energy_and_motion": "O 92%"}, {"frequency_cm-1": 597, "symmetry": "A1", "allowed_in": "Raman", "gruneisen_parameter": 0.96, "slope_cm-1_per_GPa": 2.9, "kinetic_energy_and_motion": "O 93%"}, {"frequency_cm-1": 605, "symmetry": "E", "allowed_in": "Raman and infrared", "gruneisen_parameter": 1.45, "slope_cm-1_per_GPa": 4.5, "kinetic_energy_and_motion": "O 67%, Al 31%; stretches Al–O"}, {"frequency_cm-1": 612, "symmetry": "B1", "allowed_in": "Raman", "gruneisen_parameter": 1.21, "slope_cm-1_per_GPa": 3.8, "kinetic_energy_and_motion": "O 98%"}, {"frequency_cm-1": 614, "symmetry": "E", "allowed_in": "Raman and infrared", "gruneisen_parameter": 1.28, "slope_cm-1_per_GPa": 4.0, "kinetic_energy_and_motion": "O 93%"}, {"frequency_cm-1": 646, "symmetry": "E", "allowed_in": "Raman and infrared", "gruneisen_parameter": 1.3, "slope_cm-1_per_GPa": 4.3, "kinetic_energy_and_motion": "O 86%; stretches Co–O and Al–O"}, {"frequency_cm-1": 701, "symmetry": "B2", "allowed_in": "Raman", "gruneisen_parameter": 1.36, "slope_cm-1_per_GPa": 4.9, "kinetic_energy_and_motion": "O 98%; stretches Co–O and Al–O"}, {"frequency_cm-1": 703, "symmetry": "E", "allowed_in": "Raman and infrared", "gruneisen_parameter": 1.21, "slope_cm-1_per_GPa": 4.3, "kinetic_energy_and_motion": "O 93%; stretches Co–O"}, {"frequency_cm-1": 718, "symmetry": "A1", "allowed_in": "Raman", "gruneisen_parameter": 1.22, "slope_cm-1_per_GPa": 4.5, "kinetic_energy_and_motion": "O 100%; stretches Co–O"}], "bulk_modulus_GPa": 197, "percent_change_of_axes_for_1_percent_of_volume": {"a": 0.33, "c": 0.35}}, "ground_state": {"method": "r²SCAN+U", "program": "dft", "energy_above_hull_meV_per_atom": 11, "magnetic_order": "ferrimagnetic"}, "notes_on_the_results": {"notes": ["A separate calculation of its harmonic spectrum, by frozen waves, found no imaginary mode at its own wavevectors."]}, "run_times": {"this_property": ["r²SCAN+U relaxation in a fixed cell, 5 runs (28 atoms, 150 k-points, spin-polarised): from 28 s (2 steps) to 50 s (1 step) on 16 vCPUs, summing to 3.2 min.", "r²SCAN+U finite-difference Γ-point phonons with their ground state, 3 runs (28 atoms, 64 k-points, spin-polarised): 15 to 16 min each on 16 vCPUs (Intel Xeon), summing to 46 min.", "Together these used 13 vCPU-hours."]}}